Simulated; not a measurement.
{"series": "Guests put into the same voids of amorphous Ru₇₀Ta₃₀, in which only the guest changes", "guest": "Au", "host": "amorphous Ru₇₀Ta₃₀", "what": "One extra Au atom, put in turn into each cell's roomiest void and the roomiest that lies 4.5 Å or more from that, and the lowest way that was found out of the place in which it comes to rest. That can be the site of a host atom, which it has pushed away. These are single hops, often uphill or with neighbours moving too, and not a path across the film.", "method": "Plane-wave PAW DFT in our DFT code, in neutral cells at the host's own lattice, with a Gaussian smearing of 0.1 eV and no vibrational terms. r²SCAN relaxed the atoms to about 0.025 eV/Å, and ran climbing-image elastic bands to 0.06, at the one k-point (¼, ¼, ¼) and without the program's default test that a top has only one unstable direction. Its energies are single points with a search for lower electronic states, on a shifted 2×2×2 mesh, with a smooth cutoff centred on 510 eV, and are extrapolated to no smearing. PBEsol and RPBE have the same structures, scaled to the host's volume in that functional, with no relaxation or search of their own, so a very low barrier can come out negative. They start from r²SCAN's state, or for a foreign guest from V to Ni afresh, with a moment on it.", "search": "The learned potential PET-MAD-S 1.6 let the guest fall, up to six times, to any lower state that it found within 2 Å or behind a barrier under 0.3 eV. It then pulled it in up to 16 directions until it rested in a well 2 Å or more away, and relaxed up to six of those paths. r²SCAN ran up to four of the lowest. From r²SCAN's start, another learned potential then made bands to up to 32 points around the guest, and r²SCAN ran up to three of the lowest. Where r²SCAN met a lower start, both searches proposed again from there, for up to six rounds in all. r²SCAN's lowest band from the last start that moves the guest 1.8 Å or more is given, with any that ends in a well preferred.", "definitions": "The solution energy is the cell's with the guest, less the host's and that of an atom of the guest's element. Where the host relaxed to a lower state once the guest was taken out, that state is the reference (host_settled_by_eV). The barrier is the path's top over its start, and the top over the element is the sum of those two. Any settling of the glass along the path counts in its top and end. An element's reference is its crystal, relaxed in each functional: face-centred cubic Au. A rate is (kT/h) exp(−barrier/kT), with that prefactor assumed, for a guest that is already at the start. It ignores the hop back, and so is no rate of diffusion. Neighbours lie within 0.45 Å of the sum of the two covalent radii. Charges and volumes are Bader's, and are null where the program warned of unstable basins at or beside the guest, and for Be, whose charges proved erratic. Moments are Hirshfeld's, and in a host that is otherwise no magnet a small one on the cell alone may be an artefact. atoms_near lists those within 3.6 Å of the guest, by their x, y and z from it in Å. band is at the one k-point, and gives each image's distance of the guest from its start in Å, and its energy in eV. Of the other bands, an unfinished one was usually stopped as too high, so its top is no saddle, and one to no well ends under 0.05 eV below its top. band's_warnings are the program's own codes. estimated_change_at_a_relaxed_volume_eV comes from the pressures and the bulk modulus, and isn't included in any value.", "lab_check": "This missed its check. In 16 scored cases in glasses of metals alone, the main method's mean barrier was on average 48% from the measured activation energy of diffusion (Hahn et al., 1987; Dörner and Mehrer, 1991; Sharma et al., 1994; Faupel et al., 2003; Rigoni et al., 2024), and too low in all, where our mark was 20%. So these single hops' barriers and rates shouldn't be taken for those of long-range diffusion. Changes between guests in one glass were off by a mean of 0.18 eV, or 65% of their measured size, and 8 of the 8 over 0.3 eV had the right sign. Ag's mean barrier in CuZr was 32% over a doubtful measurement that we had set aside beforehand. No solution energy was checked.", "known_errors": "Sites differ, so in nitrides and carbides a case's mean solution energy has a standard error of about 0.24 eV (34% of its typical size), and its mean barrier one of 0.23 eV (18%). In other hosts those are 0.16 eV (26%) and 0.18 eV (16%). A missed path leaves a barrier too high, and a missed site leaves a solution energy too high and usually its barrier too low. A settling of the glass that no run exposed counts as binding, and leaves a solution energy too low. The later rounds of the search lowered the first round's top by over 0.1 eV in 161 of 791 voids. In 5% of hops the motion across the top is chiefly the host's, so the barrier of the guest's own step may differ. In 15 cases, a search twice as hard from another seed moved 90 solution energies by a mean of 0.24 eV (31% of their mean size): 22 down and 14 up by over 0.1 eV, and at worst by 2.0. It moved 88 barriers by a mean of 0.29 eV (22% of their mean size): 22 down and 24 up by over 0.1 eV, and at worst by 2.5. It moved those 15 cases' mean barriers by a mean of 0.16 eV (12% of their mean size). Going from the one k-point to the mesh moved 1309 barriers of voids and vacancies by a mean of 0.05 eV (5% of their mean size), and a 3×3×3 mesh then moved 16 voids' barriers by a mean of 0.02 eV (1% of their mean size). VASP's r²SCAN, on the same structures, differed from 23 barriers by a mean of 0.005 eV (0.5% of their mean size). The test of a top's order left 13 voids' barriers unchanged, 12 of them in metallic glasses. Three more, in trial cells of nitrides, gave no comparison, as the repeat found a lower start. No larger cell was tried.", "the_host": {"cells": "3 periodic cells with no surface, chosen from four or five for a low energy and no strong Bragg peak, though so small a cell can be partly ordered or demixed. Learned potentials quenched them from the melt (NEP89, under 1 GPa, at about 100 K/ps; PET-MAD-S 1.6 at about 60 K/ps). The learned PET-MAD-S 1.6 annealed each briefly and kept whichever of 460 or more local disturbances, swaps of unlike atoms among them, lowered it, and r²SCAN relaxed it to about zero stress. Such a glass can still settle further, and a deposited film can be more porous, less pure or crystalline.", "atoms_in_a_cell": {"Ru": 70, "Ta": 30}, "in_r²SCAN_without_spin": {"density_g_cm3": 13.65, "one_cell's_rough_bulk_modulus_GPa": 280, "states_at_the_Fermi_level_per_eV_and_atom": 0.82, "mean_Bader_charges_e": {"Ru": -0.55, "Ta": 1.28}}}, "over_the_voids": {"solution_energy_eV": {"count": 6, "mean": {"PBEsol": 0.4, "RPBE": 0.54}, "r²SCAN's_range": [0.16, 1.18], "r²SCAN's_standard_error": 0.17, "methods'_agreement_beyond_0.05_eV": {"on_each_member's_sign": {"agree": 5, "disagree": 0, "too_close_to_tell": 1}, "on_each_pair's_order": {"agree": 13, "disagree": 1, "too_close_to_tell": 1}}}, "barrier_eV": {"count": 6, "mean": {"r²SCAN": 1.96, "PBEsol": 2.05, "RPBE": 1.83}, "r²SCAN's_range": [1.24, 2.86], "r²SCAN's_standard_error": 0.22, "methods'_agreement_beyond_0.05_eV": {"on_each_member's_sign": {"agree": 6, "disagree": 0}, "on_each_pair's_order": {"agree": 12, "disagree": 3}}}, "top_over_the_element_eV": {"count": 6, "mean": {"r²SCAN": 2.53, "PBEsol": 2.44, "RPBE": 2.38}, "r²SCAN's_range": [1.4, 3.39], "r²SCAN's_standard_error": 0.32, "methods'_agreement_beyond_0.05_eV": {"on_each_member's_sign": {"agree": 6, "disagree": 0}, "on_each_pair's_order": {"agree": 13, "disagree": 0, "too_close_to_tell": 2}}}}, "voids": [{"cell": 1, "took_the_site_of_a_host_atom": "Ru", "solution_energy_eV": {"r²SCAN": 1.18, "PBEsol": 1.08, "RPBE": 1.11}, "barrier_eV": {"r²SCAN": 2.21, "PBEsol": 2.31, "RPBE": 2.07}, "top_over_the_element_eV": {"r²SCAN": 3.39, "PBEsol": 3.38, "RPBE": 3.19}, "end_over_start_eV": {"r²SCAN": 1.48, "PBEsol": 1.63, "RPBE": 1.44}, "log10_of_the_hop's_rate_per_s": {"100 °C": {"r²SCAN": -17.0, "PBEsol": -18.2, "RPBE": -15.1, "spread": 3.1}, "400 °C": {"r²SCAN": -3.4, "PBEsol": -4.1, "RPBE": -2.4, "spread": 1.7}}, "in_r²SCAN": {"start's_distance_from_the_void_Å": 2.2, "at_the_start": {"neighbours": {"Ru": {"count": 7, "shortest_Å": 2.71, "mean_Å": 2.83}, "Ta": {"count": 4, "shortest_Å": 2.65, "mean_Å": 2.75}}, "charge_e": -1.04, "volume_Å³": 19.1, "moment_μB": 0.0, "atoms_near": "Ta -2.57 -0.44 0.43; Ru 2.68 0.07 0.34; Ta 0.95 2.55 0.00; Ru -1.37 2.02 1.22; Ru 0.42 -2.39 1.26; Ru 1.70 0.85 -2.00; Ta 1.26 -1.99 -1.51; Ta -1.45 -0.11 -2.44; Ru -1.19 -2.51 -0.74; Ru -0.86 -0.60 2.81; Ru 0.96 1.40 2.48; Ta -2.15 2.61 -1.23"}, "host_atoms_displaced_over_1_Å_at_the_start": {"Ru": 2, "Ta": 1}, "rise_in_the_cell's_pressure_on_insertion_GPa": 3.22, "estimated_change_at_a_relaxed_volume_eV": {"solution_energy": -0.18, "barrier": -0.08}, "at_the_top": {"neighbours": {"Ru": {"count": 7, "shortest_Å": 2.55, "mean_Å": 2.81}, "Ta": {"count": 3, "shortest_Å": 2.53, "mean_Å": 2.72}}, "charge_e": -0.82, "volume_Å³": 18.3, "moment_μB": 0.0, "atoms_near": "Ta 0.48 -1.44 2.02; Ru -0.20 0.31 -2.52; Ru 1.32 2.22 -0.18; Ru -0.98 1.08 2.29; Ta -2.49 0.78 -0.83; Ru 2.44 0.46 -1.36; Ta 1.72 -1.98 -1.25; Ru -2.13 -1.49 1.31; Ru -2.00 -1.82 -1.26; Ru 1.73 1.15 2.25; Ru -0.33 -3.27 0.39; Ru -1.04 2.76 -1.62; Ru 3.13 -0.76 1.01"}, "moving_most_across_the_top": "the guest", "at_the_end": {"neighbours": {"Ru": {"count": 7, "shortest_Å": 2.57, "mean_Å": 2.72}, "Ta": {"count": 3, "shortest_Å": 2.53, "mean_Å": 2.75}}, "charge_e": -0.78, "volume_Å³": 17.3, "moment_μB": 0.0}, "jump_Å": 4.22, "neighbours_left_behind": 10, "other_atoms_that_moved_over_1_Å": ["Ru 2.7", "Ta 1.6", "Ru 1.3", "Ru 1.1", "Ta 1.1"], "band": [[0.0, 0.0], [0.6, 0.31], [1.2, 1.0], [1.3, 1.29], [2.3, 2.22], [3.0, 0.8], [4.2, 1.28]], "band's_warnings": ["neb_end_point"], "other_bands'_tops_eV": ["2.55", "2.60", "2.60", "2.55 (to no well)", "2.97 (unfinished)"], "moved_with_spin": false, "rise_in_the_cell's_pressure_from_start_to_top_GPa": 0.68}}, {"cell": 1, "solution_energy_eV": {"PBEsol": 0.66, "RPBE": 0.87}, "barrier_eV": {"r²SCAN": 1.74, "PBEsol": 2.02, "RPBE": 1.71}, "top_over_the_element_eV": {"PBEsol": 2.69, "RPBE": 2.58}, "end_over_start_eV": {"r²SCAN": 0.39, "PBEsol": 0.64, "RPBE": 0.42}, "log10_of_the_hop's_rate_per_s": {"100 °C": {"r²SCAN": -10.6, "PBEsol": -14.4, "RPBE": -10.2, "spread": 4.2}, "400 °C": {"r²SCAN": 0.2, "PBEsol": -2.0, "RPBE": 0.4, "spread": 2.4}}, "in_r²SCAN": {"start's_distance_from_the_void_Å": 2.3, "at_the_start": {"neighbours": {"Ru": {"count": 6, "shortest_Å": 2.55, "mean_Å": 2.73}, "Ta": {"count": 4, "shortest_Å": 2.63, "mean_Å": 2.72}}, "charge_e": -0.93, "volume_Å³": 17.7, "moment_μB": 0.0, "atoms_near": "Ru 0.36 -0.60 -2.45; Ru -1.81 1.33 1.28; Ta -2.17 -1.47 0.24; Ru 2.58 0.11 -0.59; Ru 0.58 0.55 2.53; Ta 0.82 2.48 0.62; Ta 1.29 -2.30 -0.58; Ru 0.05 -2.05 1.94; Ta -1.38 2.14 -1.31; Ru 1.38 1.90 -2.08; Ru 2.48 -1.35 1.78; Ru -2.35 -0.32 -2.37"}, "host_atoms_displaced_over_1_Å_at_the_start": {"Ru": 9, "Ta": 2}, "rise_in_the_cell's_pressure_on_insertion_GPa": 2.5, "estimated_change_at_a_relaxed_volume_eV": {"solution_energy": -0.11, "barrier": -0.11}, "at_the_top": {"neighbours": {"Ru": {"count": 7, "shortest_Å": 2.72, "mean_Å": 2.91}, "Ta": {"count": 5, "shortest_Å": 2.58, "mean_Å": 2.88}}, "charge_e": -0.96, "volume_Å³": 19.5, "moment_μB": 0.0, "atoms_near": "Ta -1.04 -2.35 -0.16; Ru 0.04 2.59 0.84; Ta -0.42 2.04 -1.77; Ta 2.21 1.65 -0.28; Ru 1.86 0.56 1.98; Ta -0.62 -0.38 2.77; Ru 1.43 -0.48 -2.48; Ru -2.70 -0.60 1.01; Ru -2.67 0.76 -1.11; Ru 1.08 -2.47 1.32; Ru -1.19 -0.50 -2.76; Ta 2.22 -2.40 -1.04"}, "moving_most_across_the_top": "Ta, 2.8 Å from the guest", "at_the_end": {"neighbours": {"Ru": {"count": 7, "shortest_Å": 2.6, "mean_Å": 2.78}, "Ta": {"count": 4, "shortest_Å": 2.69, "mean_Å": 2.79}}, "charge_e": -0.87, "volume_Å³": 18.1, "moment_μB": 0.0}, "jump_Å": 2.11, "neighbours_left_behind": 4, "other_atoms_that_moved_over_1_Å": ["Ru 2.0", "Ru 1.4", "Ta 1.2", "Ta 1.1", "Ru 1.1", "Ru 1.0"], "band": [[0.0, 0.0], [0.6, 1.52], [0.8, 1.53], [1.3, 1.74], [1.5, 1.48], [2.0, 0.96], [2.1, 0.35]], "other_bands'_tops_eV": ["1.76", "1.78", "1.95 (unfinished)", "2.12 (unfinished)", "2.53 (unfinished)"], "moved_with_spin": false, "rise_in_the_cell's_pressure_from_start_to_top_GPa": 1.04}}, {"cell": 2, "solution_energy_eV": {"r²SCAN": 0.33, "PBEsol": 0.13, "RPBE": 0.32}, "barrier_eV": {"r²SCAN": 1.81, "PBEsol": 1.89, "RPBE": 1.67}, "top_over_the_element_eV": {"r²SCAN": 2.13, "PBEsol": 2.02, "RPBE": 1.99}, "end_over_start_eV": {"r²SCAN": 1.51, "PBEsol": 1.62, "RPBE": 1.45}, "log10_of_the_hop's_rate_per_s": {"100 °C": {"r²SCAN": -11.5, "PBEsol": -12.6, "RPBE": -9.7, "spread": 2.9}, "400 °C": {"r²SCAN": -0.4, "PBEsol": -1.0, "RPBE": 0.7, "spread": 1.7}}, "in_r²SCAN": {"start's_distance_from_the_void_Å": 0.7, "at_the_start": {"neighbours": {"Ru": {"count": 6, "shortest_Å": 2.62, "mean_Å": 2.77}, "Ta": {"count": 5, "shortest_Å": 2.57, "mean_Å": 2.79}}, "charge_e": -1.06, "volume_Å³": 18.3, "moment_μB": 0.0, "atoms_near": "Ta 1.92 0.13 1.71; Ru -1.76 0.68 -1.83; Ru -2.50 0.52 0.80; Ru 0.22 2.70 -0.05; Ta -1.46 -2.14 -0.87; Ru 0.75 -2.62 0.32; Ta 2.03 1.31 -1.32; Ru 0.55 -1.34 -2.34; Ta -0.99 -1.58 2.09; Ta -0.65 1.99 2.27; Ru 2.76 -1.25 -0.66"}, "host_atoms_displaced_over_1_Å_at_the_start": {"Ru": 1}, "rise_in_the_cell's_pressure_on_insertion_GPa": 2.87, "estimated_change_at_a_relaxed_volume_eV": {"solution_energy": -0.14, "barrier": -0.11}, "at_the_top": {"neighbours": {"Ru": {"count": 6, "shortest_Å": 2.7, "mean_Å": 2.8}, "Ta": {"count": 4, "shortest_Å": 2.6, "mean_Å": 2.91}}, "charge_e": -0.97, "volume_Å³": 20.1, "moment_μB": 0.0, "atoms_near": "Ta 2.16 -0.57 -1.33; Ta -0.73 0.48 2.46; Ru -1.66 -1.13 -1.79; Ru -2.35 1.39 -0.13; Ru -0.31 1.15 -2.49; Ru -2.48 -1.08 0.82; Ru 2.52 0.86 1.03; Ta 1.86 -1.65 1.52; Ru -0.37 2.92 -0.30; Ta -0.92 -2.74 1.97"}, "moving_most_across_the_top": "the guest", "at_the_end": {"neighbours": {"Ru": {"count": 6, "shortest_Å": 2.67, "mean_Å": 2.79}, "Ta": {"count": 5, "shortest_Å": 2.65, "mean_Å": 2.95}}, "charge_e": -1.06, "volume_Å³": 20.5, "moment_μB": 0.0}, "jump_Å": 2.23, "neighbours_left_behind": 5, "other_atoms_that_moved_over_1_Å": ["Ru 2.5", "Ru 2.4", "Ru 2.2", "Ta 1.1"], "band": [[0.0, 0.0], [0.2, 0.26], [0.5, 1.1], [0.8, 1.5], [1.0, 1.5], [1.1, 1.54], [1.4, 1.65], [1.7, 1.77], [2.1, 1.72], [2.1, 1.58], [2.2, 1.43]], "other_bands'_tops_eV": ["1.89", "2.05 (unfinished)", "2.32 (unfinished)", "2.66 (unfinished)", "2.05 (unfinished)"], "moved_with_spin": false, "rise_in_the_cell's_pressure_from_start_to_top_GPa": 0.95}}, {"cell": 2, "took_the_site_of_a_host_atom": "Ru", "solution_energy_eV": {"r²SCAN": 0.48, "PBEsol": 0.28, "RPBE": 0.45}, "barrier_eV": {"r²SCAN": 2.86, "PBEsol": 3.03, "RPBE": 2.72}, "top_over_the_element_eV": {"r²SCAN": 3.34, "PBEsol": 3.3, "RPBE": 3.17}, "end_over_start_eV": {"r²SCAN": 0.02, "PBEsol": 0.06, "RPBE": 0.06}, "log10_of_the_hop's_rate_per_s": {"100 °C": {"r²SCAN": -25.7, "PBEsol": -28.0, "RPBE": -23.9, "spread": 4.1}, "400 °C": {"r²SCAN": -8.2, "PBEsol": -9.5, "RPBE": -7.2, "spread": 2.3}}, "in_r²SCAN": {"start's_distance_from_the_void_Å": 1.8, "at_the_start": {"neighbours": {"Ru": {"count": 9, "shortest_Å": 2.62, "mean_Å": 2.82}, "Ta": {"count": 3, "shortest_Å": 2.82, "mean_Å": 2.89}}, "charge_e": -0.73, "volume_Å³": 18.1, "moment_μB": 0.0, "atoms_near": "Ru -0.94 -2.41 0.43; Ru 1.18 -0.97 2.20; Ru 0.23 0.19 -2.71; Ru -0.17 2.66 0.63; Ru -2.50 1.10 0.54; Ru -1.08 2.06 -1.60; Ta 2.02 1.59 -1.15; Ru -1.46 -0.58 2.36; Ta -2.39 -0.41 -1.59; Ta 1.76 -1.88 -1.46; Ru 2.05 1.58 1.56; Ru 3.14 -0.42 0.37; Ru -0.65 -2.57 -2.30"}, "host_atoms_displaced_over_1_Å_at_the_start": {"Ru": 2}, "rise_in_the_cell's_pressure_on_insertion_GPa": 2.71, "estimated_change_at_a_relaxed_volume_eV": {"solution_energy": -0.13, "barrier": -0.12}, "at_the_top": {"neighbours": {"Ru": {"count": 7, "shortest_Å": 2.51, "mean_Å": 2.75}, "Ta": {"count": 3, "shortest_Å": 2.5, "mean_Å": 2.78}}, "charge_e": -0.79, "volume_Å³": 18.4, "moment_μB": 0.0, "atoms_near": "Ta -2.31 -0.86 -0.40; Ru 1.91 -0.57 -1.53; Ru 0.51 1.08 2.28; Ru -0.32 2.65 0.39; Ru -0.17 -2.21 1.58; Ta 2.37 1.43 0.11; Ru -2.05 1.00 1.68; Ru -0.16 -2.59 -1.17; Ru 0.58 2.17 -2.11; Ta -0.58 -0.71 -2.95"}, "moving_most_across_the_top": "the guest", "at_the_end": {"neighbours": {"Ru": {"count": 8, "shortest_Å": 2.64, "mean_Å": 2.73}, "Ta": {"count": 4, "shortest_Å": 2.82, "mean_Å": 2.97}}, "charge_e": -0.86, "volume_Å³": 17.9, "moment_μB": 0.0}, "jump_Å": 2.84, "neighbours_left_behind": 6, "other_atoms_that_moved_over_1_Å": ["Ru 2.5", "Ru 2.5"], "band": [[0.0, 0.0], [0.1, 0.24], [0.1, 0.21], [0.2, 0.98], [0.6, 2.41], [1.2, 2.81], [1.9, 2.41], [2.5, 1.79], [2.7, 0.59], [2.8, 0.17], [2.8, 0.11]], "other_bands'_tops_eV": ["3.29", "2.97 (unfinished)", "3.15 (unfinished)", "3.44 (unfinished)", "3.82 (unfinished)"], "moved_with_spin": false, "rise_in_the_cell's_pressure_from_start_to_top_GPa": 1.07}}, {"cell": 3, "solution_energy_eV": {"r²SCAN": 0.27, "PBEsol": 0.23, "RPBE": 0.32}, "barrier_eV": {"r²SCAN": 1.91, "PBEsol": 1.78, "RPBE": 1.7}, "top_over_the_element_eV": {"r²SCAN": 2.17, "PBEsol": 2.01, "RPBE": 2.02}, "end_over_start_eV": {"r²SCAN": 0.76, "PBEsol": 0.75, "RPBE": 0.71}, "log10_of_the_hop's_rate_per_s": {"100 °C": {"r²SCAN": -12.8, "PBEsol": -11.2, "RPBE": -10.0, "spread": 2.8}, "400 °C": {"r²SCAN": -1.1, "PBEsol": -0.2, "RPBE": 0.4, "spread": 1.5}}, "in_r²SCAN": {"start's_distance_from_the_void_Å": 1.8, "at_the_start": {"neighbours": {"Ru": {"count": 7, "shortest_Å": 2.7, "mean_Å": 2.87}, "Ta": {"count": 6, "shortest_Å": 2.65, "mean_Å": 2.97}}, "charge_e": -0.94, "volume_Å³": 18.9, "moment_μB": 0.0, "atoms_near": "Ta -2.41 -0.64 -0.90; Ru 2.59 0.15 0.74; Ru -0.23 -1.87 -1.95; Ta 1.52 2.05 -0.97; Ta 0.80 0.55 2.57; Ru -2.31 1.28 0.96; Ru -1.42 -0.87 2.26; Ru 2.02 -0.42 -2.03; Ru -1.38 2.26 -1.22; Ta 2.00 -2.28 -0.33; Ta -0.92 -3.06 0.60; Ru 1.00 -2.23 2.16; Ru -0.48 0.90 -3.19; Ta -0.31 3.23 1.08"}, "host_atoms_displaced_over_1_Å_at_the_start": {"Ru": 5}, "rise_in_the_cell's_pressure_on_insertion_GPa": 2.67, "estimated_change_at_a_relaxed_volume_eV": {"solution_energy": -0.13, "barrier": -0.06}, "at_the_top": {"neighbours": {"Ru": {"count": 5, "shortest_Å": 2.55, "mean_Å": 2.71}, "Ta": {"count": 4, "shortest_Å": 2.52, "mean_Å": 2.75}}, "charge_e": -0.92, "volume_Å³": 19.1, "moment_μB": 0.0, "atoms_near": "Ta 0.92 2.33 0.26; Ru -0.83 -2.22 -0.93; Ta -2.56 -0.69 0.37; Ru 2.23 -0.86 -1.27; Ru -1.84 2.02 -0.05; Ru 1.93 0.13 1.93; Ta 1.36 -2.34 0.80; Ru -1.17 1.02 -2.36; Ta -0.30 0.61 2.92; Ru 0.11 -1.13 -3.35"}, "moving_most_across_the_top": "the guest", "at_the_end": {"neighbours": {"Ru": {"count": 7, "shortest_Å": 2.58, "mean_Å": 2.77}, "Ta": {"count": 3, "shortest_Å": 2.64, "mean_Å": 2.87}}, "charge_e": -0.78, "volume_Å³": 19.1, "moment_μB": 0.0}, "jump_Å": 2.72, "neighbours_left_behind": 8, "other_atoms_that_moved_over_1_Å": ["Ru 2.4", "Ta 1.6", "Ru 1.2", "Ru 1.1", "Ta 1.0"], "band": [[0.0, 0.0], [0.1, 0.24], [0.5, 0.91], [0.9, 1.67], [1.3, 1.86], [1.7, 1.78], [2.1, 1.69], [2.3, 1.47], [2.5, 1.15], [2.7, 0.88], [2.7, 0.75]], "other_bands'_tops_eV": ["2.34 (unfinished)", "2.89 (unfinished)", "3.16 (unfinished)", "3.43 (unfinished)"], "moved_with_spin": false, "rise_in_the_cell's_pressure_from_start_to_top_GPa": 0.59}}, {"cell": 3, "solution_energy_eV": {"r²SCAN": 0.16, "PBEsol": 0.0, "RPBE": 0.17}, "barrier_eV": {"r²SCAN": 1.24, "PBEsol": 1.26, "RPBE": 1.14}, "top_over_the_element_eV": {"r²SCAN": 1.4, "PBEsol": 1.26, "RPBE": 1.31}, "end_over_start_eV": {"r²SCAN": 1.18, "PBEsol": 1.24, "RPBE": 1.09}, "log10_of_the_hop's_rate_per_s": {"100 °C": {"r²SCAN": -3.8, "PBEsol": -4.1, "RPBE": -2.5, "spread": 1.6}, "400 °C": {"r²SCAN": 3.9, "PBEsol": 3.7, "RPBE": 4.6, "spread": 0.9}}, "host_settled_by_eV": {"r²SCAN": 0.26}, "in_r²SCAN": {"start's_distance_from_the_void_Å": 0.8, "at_the_start": {"neighbours": {"Ru": {"count": 5, "shortest_Å": 2.61, "mean_Å": 2.68}, "Ta": {"count": 5, "shortest_Å": 2.6, "mean_Å": 2.91}}, "charge_e": -0.91, "volume_Å³": 18.2, "moment_μB": 0.0, "atoms_near": "Ta -1.92 0.50 -1.68; Ru 1.23 -1.21 -1.97; Ru -0.03 2.02 1.66; Ru 2.28 1.09 0.86; Ru 0.99 -2.45 0.39; Ta -1.91 -2.00 -0.18; Ta 0.40 -0.63 2.68; Ru -2.18 0.16 1.77; Ta 0.34 2.70 -0.94; Ru 0.24 1.30 -3.03; Ru -2.38 2.55 -0.07; Ta 2.87 0.89 -1.80; Ru 3.28 -1.31 -0.17"}, "host_atoms_displaced_over_1_Å_at_the_start": {"Ru": 6}, "rise_in_the_cell's_pressure_on_insertion_GPa": 2.54, "estimated_change_at_a_relaxed_volume_eV": {"solution_energy": -0.12, "barrier": -0.06}, "at_the_top": {"neighbours": {"Ru": {"count": 7, "shortest_Å": 2.64, "mean_Å": 2.86}, "Ta": {"count": 4, "shortest_Å": 2.81, "mean_Å": 2.86}}, "charge_e": -0.83, "volume_Å³": 19.2, "moment_μB": 0.0}, "moving_most_across_the_top": "Ru, 2.6 Å from the guest", "at_the_end": {"neighbours": {"Ru": {"count": 6, "shortest_Å": 2.71, "mean_Å": 2.8}, "Ta": {"count": 5, "shortest_Å": 2.87, "mean_Å": 3.06}}, "charge_e": -0.73, "volume_Å³": 19.9, "moment_μB": 0.0}, "jump_Å": 1.97, "neighbours_left_behind": 4, "other_atoms_that_moved_over_1_Å": ["Ru 1.9", "Ru 1.2"], "band": [[0.0, 0.0], [0.3, 0.01], [0.4, 0.12], [0.8, 0.25], [1.2, 0.9], [1.4, 1.29], [1.6, 1.19], [1.8, 1.12], [1.8, 0.98], [1.9, 1.08], [2.0, 1.11]], "band's_warnings": ["neb_end_point"], "other_bands'_tops_eV": ["1.37", "1.37", "1.94 (unfinished)", "2.39 (unfinished)"], "proposed_paths_that_gave_no_band": 1, "moved_with_spin": false, "rise_in_the_cell's_pressure_from_start_to_top_GPa": 0.56}}], "run_times": ["a search for paths on the learned potential PET-MAD-S 1.6 (101 atoms): 3,201 s on 16 vCPUs (AMD EPYC).", "r²SCAN relaxations and elastic bands in our DFT code, for a guest in a void, 12 runs (101 atoms): 62 to 211 s each on one H100.", "searches for saddles and their ends with a learned potential, and not DFT, 6 runs (101 atoms): 47 to 132 s each on one shared H100.", "searches for lower electronic states, and single points in r²SCAN, PBEsol and RPBE, in our DFT code, 8 runs (100 to 101 atoms): 60 to 156 s each on one H100.", "r²SCAN relaxation of an element's crystal in our DFT code (1 atoms): 7 s on 8 vCPUs (AMD EPYC).", "PBEsol relaxation of an element's crystal in our DFT code (1 atoms): 7 s on 8 vCPUs (AMD EPYC).", "RPBE relaxation of an element's crystal in our DFT code (1 atoms): 7 s on 8 vCPUs (AMD EPYC).", "searches for lower electronic states, and single points in r²SCAN, PBEsol and RPBE, in our DFT code, 2 runs (100 atoms): 44 to 48 s each on one H200."]}